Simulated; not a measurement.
{"film": "amorphous InGaZnO₄ of low density (4.75 g/cm³)", "defect": "one H in an oxygen vacancy", "method": "Plane-wave PAW DFT in VASP 6.6.1, with the potentials In_d, Ga_d_GW, Zn, O and H, at 450 eV, in a periodic amorphous cell of about 72 metal atoms, made self-consistent at the one k-point (¼, ¼, ¼). Each run begins with a rough one in PBEsol, which in a charged cell gives a BRMIX warning, as it starts from neutral atoms. Every run is a single point at a structure that r²SCAN relaxed in our DFT code, in a cell that a learned potential had quenched. A defect's structure is a minimum from a search about one site. It needn't be the lowest there, nor its charge the stable one. The cell has one defect for about 100 O, and a uniform background cancels any charge. Its O are matched to the perfect film's by the least movement, which also names any vacant site, and a distance from the defect is from the nearest of that site and its H. r²SCAN and LAK are meta-GGAs, and HSE06 is a screened hybrid. A quadrupole coupling, as NMR sees it, is C_Q = eQV_zz/h, where V_zz is the largest principal value in size of the electric field gradient at the nucleus, with the atoms at rest and no spin. η is that tensor's asymmetry, from 0 to 1, and near 1 the sign of C_Q means little. Q is 2.85783 for ²H, −25.58 for ¹⁷O, 772 for ¹¹⁵In, 107 for ⁷¹Ga and 122 for ⁶⁷Zn, in mb (Pyykkö, Mol. Phys. 116, 1328, 2018), the last good to 8%. The cores are frozen, so their polarisation is left out. The atoms described are any H, any hydroxyl's O, the nearest metal to any H on metal and, where electrons are trapped, the nearby metal or pair of metals whose spheres gain most s electrons in r²SCAN. Beside an H, those must also match the metals that hold the electrons in our DFT code. If that leaves no O or no metal, the most changed one is added, which is that within 4 Å whose 1s level the defect moves most, up or down. In, Ga and Zn count as bonded to O within 2.65, 2.35 and 2.5 Å, and to H within 2.45, 2.2 and 2.25, and H to O within 1.3.", "film's_making": "The film is modelled by 8 cubic, periodic and stoichiometric cells of 168 atoms, with no surface and no hydrogen of their own. A learned potential cooled each from a melt, at 10 K/ps from 1,900 to 700 K, in a swollen box that it then released, which left it less dense, with wider voids. r²SCAN relaxed the cells to zero pressure, though a cube keeps a shear stress of about 1 GPa, and aged them: it put a vacancy (neutral, and +2) or a proton at each O, or a hydride beside each metal atom, relaxed, undid that and relaxed again, and kept any form that was over 0.04 eV lower with no O–O or metal–metal bond. A wider search can still find lower ones. A sputtered or ALD film isn't made so, and its structure may differ.", "known_errors": "Against PySCF's r²SCAN with all electrons in 11 small molecules, the gradients at In, Ga and Zn were on average 10 to 12% too small with the usual potentials, and 2 to 4% with semicore ones, which free the next s and p shells. With either they were about 4% too small at O, and 3% too large at H. In four cells of amorphous InGaZnO₄, semicore potentials raised In's by 10%, Ga's by 9% and Zn's by 4%. No value here is corrected for that. In five defects' cells with the usual potentials, a cutoff of 600 eV or four k-points moved an element's in r²SCAN by under 1% on average. No larger cell was tried, and no second code has repeated a film.", "lab_check": "Against seven measured couplings of Zn, Ga and O in crystalline oxides and hydroxides, r²SCAN's median miss was 20%, which misses our bar of 15%, LAK's 20% and HSE06's 18%. r²SCAN's were 20 to 26% too small at three Ga, 43% at the one Zn, and up to 17% too large at three O. With semicore potentials, which we tried afterwards, its median miss was 18%. We found none at In or H, or in a film.", "series": "Quadrupole couplings: single H atoms in oxygen vacancies in amorphous InGaZnO₄ of low density (4.75 g/cm³)", "cell": {"name": "cell 7, site 149", "atoms_with_no_defect": "In24 Ga24 Zn24 O96", "side_Å": 13.74, "film's_density_g/cm³": 4.75}, "charge": "−1", "hydrogen_is": "H on metal", "metals_about_the_vacant_site_in_the_perfect_film": "InGaZn", "atoms_within_4_Å_of_the_defect_or_described_below,_by_their_numbers_in_this_cell,_xyz_in_Å": "the vacant site: -0.92 -0.74 0.33; H 167: 0.00 0.00 0.00; Ga 28: -0.40 1.48 -0.20; In 15: -1.36 -2.04 -0.70; Zn 57: -1.40 -1.48 1.86; O 121: -0.82 0.18 2.74; O 88: 1.07 2.33 0.53; O 98: -0.66 1.96 -1.96; O 155: -0.73 -1.35 -2.64; Zn 53: 2.73 1.38 0.23; O 142: -1.86 2.44 0.41; In 19: 0.84 1.55 2.60; O 117: -3.33 -1.89 2.40; O 128: -0.90 -4.19 -0.29; O 152: 2.71 0.77 2.11; O 113: 3.39 0.05 -0.98; O 160: -0.74 -3.11 2.94; In 13: -0.66 0.75 -3.56; O 104: -2.85 -2.71 -2.15; Zn 70: 2.94 -1.43 -1.92", "about_this_form": ["Its H is bonded as at charge +1, and metals nearby trap the two further electrons. Except in Ga-rich films with no In, such forms nearly always lie over their site's form at +1 in HSE06, even with the Fermi level at the conduction edge."], "nuclei": [{"nucleus": "²H of atom 167", "is": "an H on metal", "neighbours_(and_how_many_O_each_metal_has)": "Ga at 1.54 Å (3 O); nearest O at 2.62 and 2.85 Å", "C_Q_MHz": {"r²SCAN": 0.078, "LAK": 0.082, "HSE06": 0.079}, "η": {"r²SCAN": 0.06, "LAK": 0.07, "HSE06": 0.06}}, {"nucleus": "¹⁷O of atom 128", "is": "the most changed O within 4 Å", "neighbours_(and_how_many_O_each_metal_has)": "Zn at 1.94 Å (4 O), Zn at 1.95 Å (4 O), Zn at 2.04 Å (4 O), In at 2.23 Å (3 O)", "from_the_defect_Å": 3.5, "in_the_perfect_film": "Zn at 1.98 Å (4 O), Zn at 2.04 Å (4 O), In at 2.07 Å (4 O), Zn at 2.15 Å (4 O)", "moved_from_there_Å": 0.1, "in_the_perfect_film_in_r²SCAN": {"C_Q_MHz": -2.95, "η": 0.95}, "C_Q_MHz": {"r²SCAN": -2.1, "LAK": -1.98, "HSE06": -2.18}, "η": {"r²SCAN": 0.15, "LAK": 0.24, "HSE06": 0.16}}, {"nucleus": "⁷¹Ga of atom 28", "is": "the nearest metal to an H on metal", "neighbours": "O at 1.84, 1.85 and 1.86 Å; H at 1.54 Å; nearest metal Zn at 2.75 Å", "from_the_defect_Å": 1.54, "in_the_perfect_film": "O at 1.83, 1.84, 1.85 and 1.86 Å; nearest metal Zn at 2.73 Å", "moved_from_there_Å": 0.56, "in_the_perfect_film_in_r²SCAN": {"C_Q_MHz": 9.3, "η": 0.18}, "C_Q_MHz": {"r²SCAN": -24.0, "LAK": -23.8, "HSE06": -24.8}, "η": {"r²SCAN": 0.62, "LAK": 0.63, "HSE06": 0.61}}, {"nucleus": "¹¹⁵In of atom 15", "is": "a metal with a share of the trapped electrons", "neighbours": "O at 2.16, 2.19 and 2.23 Å; nearest metal Zn at 2.62 Å", "from_the_defect_Å": 1.71, "in_the_perfect_film": "O at 2.02, 2.03, 2.07 and 2.09 Å; nearest metal Ga at 3.07 Å", "moved_from_there_Å": 0.45, "s_electrons_gained_in_r²SCAN": 0.2, "in_the_perfect_film_in_r²SCAN": {"C_Q_MHz": 364, "η": 0.1}, "C_Q_MHz": {"r²SCAN": -417, "LAK": -421, "HSE06": -441}, "η": {"r²SCAN": 0.6, "LAK": 0.57, "HSE06": 0.6}}], "other_atoms_within_4_Å": {"columns": "the atom (and its neighbours), its distance from the defect in Å, C_Q in MHz in the perfect film in r²SCAN, the same here in r²SCAN, LAK and HSE06, and η here in r²SCAN", "rows": ["Zn 57 (3 O, was 4 O) 1.77 -15.7 -11.7 -11.9 -12.0 0.89", "O 121 (InGaZn) 2.58 5.14 5.82 5.39 6.07 0.14", "O 88 (InGaZn2) 2.62 -3.24 -1.77 -1.72 -1.80 0.86", "O 98 (InGaZn) 2.85 5.07 3.94 3.64 4.15 0.65", "O 155 (In3Ga) 3.04 -3.37 -2.72 -2.55 -2.81 0.71", "Zn 53 (4 O) 3.06 -21.4 26.0 26.3 26.4 0.66", "O 142 (InGaZn) 3.10 -4.69 -5.11 -4.68 -5.40 0.53", "In 19 (5 O) 3.14 134 141 137 149 0.75", "O 117 (In3Zn) 3.38 2.61 2.35 2.16 2.52 0.84", "O 152 (In2Zn) 3.52 4.83 5.09 4.57 5.34 0.49", "O 113 (InZn2) 3.53 4.99 5.13 -4.74 5.37 0.98", "O 160 (In2Zn2) 3.54 -1.39 1.93 1.77 -2.08 0.91", "In 13 (5 O) 3.70 283 -208 -206 -218 0.90", "O 104 (InGa2) 3.71 4.35 3.77 3.53 3.97 0.17", "Zn 70 (3 O) 3.79 -51.5 -51.2 -50.7 -54.9 0.61"]}, "run_times": ["r²SCAN ground state, with core levels and field gradients, in VASP, 2 runs (168 atoms): 618 to 931 s each on 16 vCPUs (AMD EPYC, Intel Xeon).", "LAK ground state, with core levels and field gradients, in VASP (168 atoms): 1,144 s on 16 vCPUs (AMD EPYC).", "HSE06 ground state, with core levels and field gradients, in VASP (168 atoms): 3,167 s on 16 vCPUs (AMD EPYC)."]}